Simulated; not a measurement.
{"formula": "AgAsS2O8", "space_group": "R-3", "property": "spin–orbit splittings at the band edges", "method": {"name": "r²SCAN with spin–orbit coupling", "program": "dft", "known_error": "In our tests on 11 semiconductors with no atom heavier than tellurium, r²SCAN's split-off energies were typically 5% under the measured ones (in Carrier and Wei, arXiv:cond-mat/0403409), while its gaps are usually too narrow, and its spin splittings have had only one test against measurement (Sakano et al., arXiv:1205.3005)."}, "notes": ["The bands, and so the gap, were made self-consistent with spin–orbit coupling, with no atom moved.", "The crystal has an inversion, which with time reversal keeps every level twofold, so no band's spins are split.", "Coordinates of k are in the reciprocal axes of the conventional cell.", "The remaining notes are on the crystal's structure and ground state.", "r²SCAN puts Cu's and Ag's filled d levels too high, so such a compound's gap is typically 0.8 to 1.5 eV too narrow, and can close."], "structure": {"cell": {"a": 4.82, "c": 21.869}, "sites": [["Ag", "3a", 0, 0, 0], ["As", "3b", 0, 0, 0.5], ["S", "6c", 0, 0, 0.2491], ["O", "6c", 0, 0, 0.3154], ["O", "18f", 0.002, 0.2925, 0.2255]], "relaxed_in": "r²SCAN", "starting_structure": "a calculated one from the Alexandria database"}, "values": {"r²SCAN_gap_without_the_coupling_eV": 3.83, "r²SCAN_gap_with_the_coupling_eV": 3.8, "valence_top_at": "near k = (0.33, −0.21, 0.54)", "conduction_bottom_at": "zone-boundary point k = (0, 0, 1.5)", "valence_spin_splitting_meV": 0, "valence_spin_splitting_coefficient_α_eV_Å": 0, "conduction_spin_splitting_meV": 0, "conduction_spin_splitting_coefficient_α_eV_Å": 0}, "ground_state": {"method": "r²SCAN", "program": "dft", "energy_above_hull_meV_per_atom": 73, "magnetic_order": "none"}, "notes_on_the_results": {"notes": ["Without the coupling, neither edge is a threefold level that lies clear of the other bands, so no split-off energy is given."]}, "run_times": {"this_property": ["r²SCAN+SOC single point with band energies (12 atoms, 81 k-points, with a search for the band edges over many further k-points): 9 s on 16 vCPUs (AMD EPYC)."]}}